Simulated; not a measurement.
{"formula": "Sr2CaRuO6", "space_group": "Fm-3m", "property": "magnetic ground state among collinear orders", "method": {"name": "r²SCAN", "program": "dft", "known_error": "On oxides and halides that come out as metals without a U in our tests, it told rightly whether a magnet has a net moment or is an antiferromagnet in 25 of 44, and gave moments to 32 of 38 that have no magnetic order. Its competing phases and elements may have used any of our builds. Put on one zero, their energies agreed within 0.13 meV per atom in nine of ten, but about one magnetic run in fifty ended in another state."}, "notes": ["The moments are spins alone, and a site's is that within a sphere whose radius is about 0.4 of its atom's shortest bond. That holds only a third to three quarters of a 4d or 5d ion's spin.", "The polarisation is averaged over about 0.1 eV.", "Without a U, r²SCAN can turn an insulating oxide or halide with moments into a metal.", "r²SCAN can give a metal moments that are too large, or that the real one lacks, and can choose the wrong order."], "caution": "Some of these results are doubtful; see the notes after them.", "structure": {"cell": {"a": 8.195}, "sites": [["Sr", "8c", 0.25, 0.25, 0.25], ["Ca", "4a", 0, 0, 0], ["Ru", "4b", 0.5, 0.5, 0.5], ["O", "24e", 0.2686, 0, 0]], "relaxed_in": "r²SCAN", "starting_structure": "a calculated one from the Alexandria database"}, "values": {"magnetic_order": "ferromagnetic", "kind_of_order_is_decided_in_this_method": true, "net_moment_μB_per_formula_unit": 2.0, "magnetisation_T": 0.17, "site_moments_μB": {"Ru": 1.08, "O": 0.06}, "spin_polarisation_at_fermi_level_percent": 100, "whole_band_gap_of_the_insulating_spin_eV": 1.1, "list_of_orders": [{"order": "parallel spins", "energy_meV_per_magnetic_atom": 0}, {"order": "spins opposed in 1/4 of the Ru–Ru pairs at 5.79 Å", "energy_meV_per_magnetic_atom": 12.4}, {"order": "spins opposed in half of the Ru–Ru pairs at 5.79 Å", "energy_meV_per_magnetic_atom": 25}, {"order": "spins opposed in 2/3 of the Ru–Ru pairs at 5.79 Å", "energy_meV_per_magnetic_atom": 59}]}, "ground_state": {"method": "r²SCAN", "program": "dft", "energy_above_hull_meV_per_atom": 48}, "notes_on_the_results": {"notes": ["By their coarse meshes of k-points, the list's energies can be several meV off.", "The crystal lies 48 meV per atom above another structure of this formula, one from Alexandria in space group P2_1/c.", "This is the lowest state found from nine collinear starts. The list's distances and energies, per Ru, are from rougher runs with fewer k-points, on the structure relaxed from parallel spins. With the full k-points, and relaxed only where that promised a gain, the best other state of short period (spins opposed in half of the pairs at 5.79 Å) lies 26 meV per Ru higher. An order that turns over less often, as with two layers up and two down, or unevenly, as with one spin in four, lies closer to parallel spins, at +10.6 meV per Ru with the full k-points, but isn't counted as the best other state. The list leaves out the state without moments, which lies at +365.", "The Ru ions lie on a symmetry axis and, by a rough count from the net moment, may have their d level partly filled. Uniform strains that split it led to no clearly lower state, but no run started from a Jahn–Teller distortion that alternates from ion to ion. So r²SCAN could have missed a gap that needs such a distortion, or an order of the orbitals or charges.", "It is a half-metal, with its gap in the minority spin.", "The ground state leaves out spin–orbit coupling, which is strong on Ru, and can change or remove the moments, and with them the order and any gap."]}}